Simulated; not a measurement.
{"formula": "Ag2CdSiTe2Se2", "space_group": "Fmm2", "property": "surface energy and band edges", "of": {"face": "(1 1 3)", "terminations": ["half a plane of Ag, with Se at 0.45 Å beneath it as cut", "half a plane of Ag, with Te at 0.55 Å beneath it as cut"]}, "method": {"name": "r²SCAN+rVV10 on a slab", "program": "dft"}, "notes": ["The cut leaves half of one plane on each side, and a face that ends in a whole plane can have very different values.", "The cut breaks 3.0 Ag–Se (2.62 Å), 3.0 Ag–Te (2.76 Å), 1.5 Cd–Se (2.74 Å) and 1.5 Si–Te (2.51 Å) bonds per nm², for the two new faces together.", "The slab's two sides differ, so its energy and stress are their means, and any pair of numbers is in the order of the terminations.", "The slab is bare and stoichiometric. A learned potential (PET-OMat) chose its cut.", "The values leave out spin–orbit coupling.", "The remaining notes are on the crystal's structure and ground state.", "r²SCAN+rVV10 puts Cu's and Ag's filled d levels too high, so such a compound's gap is typically 0.6 to 1.1 eV too narrow, and can close."], "caution": "Some of these results are doubtful; see the notes after them.", "values": {"mean_surface_energy_J_per_m2": null, "ionisation_energy_eV": null, "electron_affinity_eV": null}, "structure": {"cell": {"a": 8.439, "b": 8.712, "c": 12.215}, "sites": [["Ag", "8b", 0.25, 0.25, 0], ["Cd", "4a", 0, 0, 0.2311], ["Si", "4a", 0, 0, 0.7289], ["Te", "8c", 0, 0.2275, 0.8553], ["Se", "8d", 0.2205, 0, 0.6175]], "relaxed_in": "r²SCAN+rVV10", "starting_structure": "a calculated one from the Open Quantum Materials Database", "slab": {"atoms": 96, "thickness_A": 20.3, "surface_cell": {"a": 11.29, "b": 12.13, "gamma": 75.9}}}, "ground_state": {"method": "r²SCAN+rVV10", "program": "dft", "energy_above_hull_meV_per_atom": 70, "magnetic_order": "none"}, "notes_on_the_results": {"notes": ["As cut, the slab has an electric field inside, from a polar cut or from charge that passes between its sides, and it wasn't relaxed. Another termination of this face needn't have one. Such a field tilts a slab's levels, and makes its energy depend on its thickness. So its figures are unreliable, and none is given as a value."], "on_the_method": {"known_error": "None applies, since it gives no value."}}, "run_times": {"this_property": ["The learned potential PET-OMat, first guess at the structure, which DFT may not use (8 atoms): 13 s on 4 vCPUs (AMD EPYC).", "The learned potential PET-OMat, screening and relaxations of candidate slabs, 4 runs (at most 128 atoms): from 61 s (1 face) to 4.8 min (13 faces) on 16 vCPUs (AMD EPYC), summing to 8.7 min.", "r²SCAN+rVV10 single point, 26 runs: from 15 s (32 atoms, 6 k-points, cell with vacuum) to 7.2 min (96 atoms, 25 k-points, cell with vacuum) on 16 vCPUs (AMD EPYC), summing to 44 min.", "r²SCAN+rVV10 single point, 5 runs: from 20 s (8 atoms, 150 k-points) to 58 s (16 atoms, 80 k-points) on 4 vCPUs (AMD EPYC), summing to 3.0 min.", "r²SCAN+rVV10 relaxation in a fixed cell, 5 runs (cell with vacuum): from 36 s (24 atoms, 9 k-points, 6 steps) to 2.6 min (48 atoms, 8 k-points, 12 steps) on 16 vCPUs (AMD EPYC), summing to 6.7 min.", "r²SCAN+rVV10 single point with band energies, 2 runs (cell with vacuum): 74 s (40 atoms, 16 k-points, bands at 16 k-points) and 2.0 min (48 atoms, 15 k-points, bands at 17 k-points) on 16 vCPUs (AMD EPYC).", "r²SCAN+rVV10 single point with band energies, 2 runs (8 atoms, bands at 1 k-point): 12 s (75 k-points) and 14 s (5×5×5 k-mesh) on 4 vCPUs (AMD EPYC).", "HSE06 single point with band energies (8 atoms, 75 k-points, bands at 2 k-points): 30 s on 16 vCPUs (AMD EPYC).", "HSE06 single point (8 atoms, 75 k-points): 1.7 min on 16 vCPUs (AMD EPYC).", "HSE06 single point, 2 runs (6 k-points, cell with vacuum): 75 s (24 atoms) and 6.0 min (32 atoms) on 16 vCPUs.", "Together these used 19 vCPU-hours.", "These runs were for 6 cuts of its faces together."]}}